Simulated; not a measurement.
{"formula": "Fe5Pd6Pt", "space_group": "Immm", "property": "magnetic moments under pressure", "method": {"name": "r²SCAN, from cells of slightly less and more volume with the shape and atoms relaxed, at 0 K", "program": "dft", "known_error": "In our tests of r²SCAN on three strongly magnetic metals, the net moment's fall with pressure was within 12% of the measured one in two of them, but three times too small in YFe₂, and in 29 crystals whose d ln m/d ln V was 1 or more, another meta-GGA found no magnetic order in half, and typically differed by a factor of two in the rest."}, "notes": ["The values leave out spin–orbit coupling.", "The remaining notes are on the crystal's structure and ground state.", "r²SCAN puts the magnetic metals Cr, Fe and Co too low in energy beside many of their compounds, so one that has been made can seem unstable, most of all where that element is among its competing phases.", "r²SCAN can give a metal moments that are too large, or that the real one lacks, and can choose the wrong order."], "values": {"log_moment_slope_with_log_volume": 0.28, "hydrostatic_bulk_modulus_GPa": 185}, "structure": {"cell": {"a": 3.826, "b": 7.603, "c": 11.532}, "sites": [["Fe", "2a", 0, 0, 0], ["Fe", "4i", 0, 0, 0.335], ["Fe", "4j", 0.5, 0, 0.1711], ["Pd", "4h", 0, 0.2644, 0.5], ["Pd", "8l", 0, 0.2438, 0.1676], ["Pt", "2d", 0.5, 0, 0.5]], "relaxed_in": "r²SCAN", "starting_structure": "a calculated one from the Alexandria database"}, "ground_state": {"method": "r²SCAN", "program": "dft", "energy_above_hull_meV_per_atom": 32, "magnetic_order": "ferromagnetic"}, "notes_on_the_results": {"notes": ["With 2% less and more volume (steps of 0.02 in ln V), and the shape and atoms relaxed, in the same magnetic order, the pressure changes by +3.89 and −3.52 GPa, which is a bulk modulus of 185 GPa. Each 1% of volume changes a by 0.36%, b by 0.28% and c by 0.36%.", "The integral of the spin density's size, which is 1.69 μB per atom, changes by −0.58% when squeezed and by +0.53% when stretched, so d ln m/d ln V is 0.28. The net moment changes by −0.102 and +0.091 μB per formula unit."]}, "run_times": {"this_property": ["r²SCAN relaxation in a fixed cell, 6 runs (12 atoms, 540 k-points, spin-polarised): from 29 s (1 step) to 88 s (3 steps) on 16 vCPUs (Intel Xeon), summing to 6.2 min."]}}